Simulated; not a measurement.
{"formula": "Rb2PdBr3Cl", "space_group": "Amm2", "property": "orbital make-up of the electronic states", "method": {"name": "r²SCAN+rVV10, with Löwdin's projections of the states", "program": "our DFT code", "known_error": "In our tests on 61 crystals, our DFT code and VASP agreed within 0.05 eV on a centre and 1 point on a share nine times in ten, but another choice of orbitals often changes a share by 10 to 60% of itself, and typically moves a centre by 0.1 eV, or by 0.3 for an early metal's d and 0.7 for a metal's p."}, "notes": ["Our DFT code projects the states on free atoms' orbitals, made orthogonal by Löwdin's method, and our own script averages over energy, so counts and shares are approximate.", "A shell's centre is the mean energy of the middle 80% of its filled states, over all its element's atoms, and its marks are the means around their 10% and 90% points. Its count includes its share of the bonds, so a formally empty shell has one too.", "Energies are from the valence-band top, and states are counted down to −12 eV, or −17 for Rb 4p, Br 4p and Cl 3p. A shell may have gaps between its marks, so its centre is a mean and needn't be a level. Weight in a distant band can pull a mark far out, and the centre too.", "The shares of the highest filled and the lowest empty state are means over any states that are degenerate with them. Those within 0.3 eV can differ, since a flatter band nearby can outweigh that state.", "The rest of the states lies in shells that aren't named, such as most elements' outer s, or in no orbital, as between the atoms. Most metals' empty p shells aren't projected on, so their neighbours' counts and shares take in part of that weight.", "These states are calculated without spin–orbit coupling, which would split Br 4p and Rb 4p.", "The remaining notes are on the crystal's structure and ground state.", "In our tests on compounds of Rh, Ir, Pd, Pt or Au with oxygen or a halogen, the gap in r²SCAN+rVV10 was typically 30 to 50% narrower than HSE06's, which may itself be too wide."], "values": {"filled_shells": {"Rb 4p": {"electrons_per_atom": 6.0, "centre_eV": -9.44, "lower_mark_eV": -9.5, "upper_mark_eV": -9.4}, "Pd 4d": {"electrons_per_atom": 8.9, "centre_eV": -1.44, "lower_mark_eV": -3.8, "upper_mark_eV": -0.2}, "Br 4p": {"electrons_per_atom": 5.5, "centre_eV": -1.78, "lower_mark_eV": -3.5, "upper_mark_eV": -0.4}, "Cl 3p": {"electrons_per_atom": 5.6, "centre_eV": -2.38, "lower_mark_eV": -4.0, "upper_mark_eV": -0.8}}, "shares_within_0.3_eV_of_the_valence_band_top_percent": {"Pd 4d": 59, "Br 4p": 32, "Cl 3p": 6, "the rest": 3}, "shares_within_0.3_eV_of_the_conduction_band_bottom_percent": {"Pd 4d": 44, "Br 4p": 39, "Cl 3p": 11, "the rest": 6}, "shares_of_the_highest_filled_state_percent": {"Br 4p": 52, "Pd 4d": 47, "the rest": 1}, "shares_of_the_lowest_empty_state_percent": {"Pd 4d": 45, "Br 4p": 37, "Cl 3p": 10, "the rest": 7}}, "structure": {"cell": {"a": 4.406, "b": 10.229, "c": 10.753}, "sites": [["Rb", "4d", 0, 0.2395, 0], ["Pd", "2b", 0.5, 0, 0.2503], ["Br", "2b", 0.5, 0, 0.4773], ["Br", "4e", 0.5, 0.2404, 0.2501], ["Cl", "2b", 0.5, 0, 0.0329]], "relaxed_in": "r²SCAN+rVV10", "starting_structure": "a calculated one from the Open Quantum Materials Database"}, "ground_state": {"method": "r²SCAN+rVV10", "program": "our DFT code", "energy_above_hull_meV_per_atom": 1, "magnetic_order": "none"}, "notes_on_the_results": {"notes": ["The highest energy at which Rb 4p holds most of the states is −9.32 eV, and the next band begins 5.05 eV above that."]}, "run_times": {"this_property": ["Our DFT code, r²SCAN+rVV10 single point with density of states (7 atoms, 96 k-points, 832-point k-mesh for the density of states): 28 s on 16 vCPUs (Intel Xeon)."]}}